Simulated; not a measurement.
{"material": "amorphous Ta₀.₆La₀.₄O₂.₁ on AlGaAs₂", "family": "amorphous insulators on silicon, germanium and other cubic channels", "design": {"channel": "AlGaAs2", "host": "Ta", "guest": "La", "share": 0.4, "nitrogen": 0}, "what": "one cell of amorphous Ta₀.₆La₀.₄O₂.₁", "formula": "La12Ta18O63", "method": "Quenched from the melt with the learned potential PET-MAD, which also gave the vibrations, and relaxed with its cell in r²SCAN (our DFT code). The gap with vibrations is from one snapshot, so its difference from the gap at rest is noisy. A gap is at Γ. It passes over one filled level for every 20 anions, and up to as many empty ones that are spread over fewer than ten atoms. The optical permittivity is from r²SCAN in VASP.", "check_against_measurements": {"summary": "This method failed its check, against internal photoemission from one group on 12 channels and photoemission from seven groups on silicon. Between channels, a change in the insulator's conduction edge over the channel's valence edge was 0.68 eV off (root mean square), where 0.5 was allowed and predicting no change gives 0.70. A change of insulator was 0.69 eV off for electrons, against 0.64, and 0.87 for holes, against 0.92. Without silica, both were about twice as far off as predicting no change. Against internal photoemission, the conduction edges of insulators other than silica lay 0.5 eV too low on silicon, on average, and 0.5 eV too high on germanium. Barriers for holes were 0.7 eV too high on average, and Al₂O₃'s and HfO₂'s on silicon 0.9 to 2.3 eV too high. Nine of the alloy channels weren't compared, SiGe among them. The channel's gap, which the barrier for electrons subtracts, is unchecked, as are the density, the permittivity and the bonds.", "properties": {}}, "caveats": ["By our own rule, a cell is partly crystallised if its cations' strongest Bragg peak is over half a perfect crystal's. Glassy ones have 0.15 to 0.4 of it, and some lie between.", "The hybrid's gaps of these glasses can miss those of real films by about 2 eV either way. Silica's is 9.9 eV against a measured 8.9 (Afanas'ev and Stesmans, 2000)."], "quench_ps": 13.8, "partly_crystallised": false, "density_g_cm3": 6.772, "optical_permittivity_zz": 3.722, "gap_ev": {"r2scan": 4.334, "hse06": 5.411, "dielectric_dependent_pbe0": 6.352, "dielectric_dependent_pbe0_with_vibrations": 5.93}, "cations": {"La": {"anions_around": 7.5, "median_bond_angstrom": 2.519}, "Ta": {"anions_around": 5.389, "median_bond_angstrom": 1.954}}, "largest_force_left_ev_angstrom": 0.024, "structure_from_learned_potential": {"lattice_angstrom": [[11.33, 0.0, 0.0], [0.0, 11.33, 0.0], [0.0, 0.0, 11.33]], "sites_fractional": [["O", 0.4218, 0.2285, 0.779], ["O", 0.9491, 0.7832, 0.2658], ["O", 0.9819, 0.1272, 0.2395], ["Ta", 0.0395, 0.1152, 0.3892], ["Ta", 0.6533, 0.503, 0.5409], ["Ta", 0.3278, 0.4976, 0.9941], ["O", 0.2897, 0.2887, 0.5851], ["O", 0.3528, 0.6662, 0.0266], ["La", 0.555, 0.74, 0.016], ["O", 0.6877, 0.8575, 0.887], ["O", 0.2357, 0.5274, 0.1498], ["Ta", 0.0842, 0.1149, 0.9062], ["La", 0.4292, 0.163, 0.9928], ["La", 0.7954, 0.3255, 0.2074], ["O", 0.2524, 0.057, 0.6265], ["O", 0.9619, 0.2156, 0.5133], ["O", 0.2719, 0.8254, 0.5733], ["Ta", 0.316, 0.674, 0.2035], ["O", 0.9732, 0.3858, 0.3225], ["O", 0.1488, 0.9947, 0.4096], ["La", 0.8989, 0.6222, 0.0217], ["O", 0.1607, 0.231, 0.3743], ["O", 0.6522, 0.4194, 0.3718], ["O", 0.0557, 0.0262, 0.7558], ["O", 0.6337, 0.2311, 0.8629], ["O", 0.5998, 0.3707, 0.6472], ["O", 0.6145, 0.9873, 0.2137], ["La", 0.12, 0.7829, 0.3964], ["O", 0.5644, 0.0309, 0.7363], ["O", 0.122, 0.231, 0.0211], ["O", 0.7131, 0.6135, 0.9706], ["O", 0.9588, 0.6465, 0.45], ["O", 0.2851, 0.638, 0.3669], ["O", 0.3804, 0.1158, 0.1988], ["O", 0.5025, 0.169, 0.5429], ["Ta", 0.9699, 0.3823, 0.4854], ["La", 0.5569, 0.7877, 0.4118], ["La", 0.8196, 0.964, 0.223], ["O", 0.4821, 0.7811, 0.8242], ["O", 0.8308, 0.5542, 0.2126], ["O", 0.0151, 0.4353, 0.0546], ["Ta", 0.5762, 0.2007, 0.6797], ["O", 0.6633, 0.9694, 0.4628], ["Ta", 0.8597, 0.901, 0.9103], ["Ta", 0.8408, 0.6719, 0.3271], ["O", 0.9076, 0.0009, 0.4391], ["O", 0.2508, 0.0935, 0.8775], ["O", 0.9489, 0.4967, 0.8319], ["O", 0.9962, 0.9964, 0.9817], ["O", 0.8071, 0.0504, 0.8471], ["O", 0.4717, 0.5005, 0.916], ["Ta", 0.5164, 0.4122, 0.2724], ["La", 0.306, 0.4839, 0.5144], ["O", 0.8305, 0.4436, 0.5459], ["O", 0.7562, 0.1751, 0.3543], ["O", 0.9472, 0.2342, 0.8811], ["O", 0.7347, 0.1674, 0.6306], ["O", 0.7757, 0.1364, 0.0834], ["O", 0.2307, 0.8301, 0.792], ["O", 0.3347, 0.6013, 0.6868], ["O", 0.9278, 0.7712, 0.8401], ["La", 0.6568, 0.4595, 0.8528], ["O", 0.8346, 0.8362, 0.0574], ["O", 0.4558, 0.9601, 0.0298], ["La", 0.1613, 0.3359, 0.1934], ["O", 0.7494, 0.842, 0.6566], ["O", 0.5032, 0.8081, 0.6137], ["O", 0.7194, 0.7809, 0.2838], ["O", 0.0378, 0.8279, 0.6016], ["O", 0.4164, 0.9442, 0.3665], ["O", 0.0978, 0.4573, 0.5479], ["Ta", 0.0466, 0.3882, 0.9008], ["O", 0.5064, 0.5601, 0.4942], ["Ta", 0.7691, 0.0847, 0.4871], ["O", 0.729, 0.644, 0.4655], ["Ta", 0.7837, 0.1961, 0.9343], ["O", 0.1351, 0.2689, 0.7848], ["O", 0.1979, 0.4717, 0.8928], ["O", 0.2045, 0.7878, 0.2032], ["O", 0.4782, 0.5544, 0.2019], ["Ta", 0.3613, 0.7562, 0.7025], ["Ta", 0.6119, 0.8751, 0.7354], ["Ta", 0.2699, 0.1979, 0.7165], ["La", 0.3419, 0.1274, 0.4185], ["O", 0.3815, 0.3522, 0.3461], ["La", 0.8808, 0.6782, 0.6441], ["O", 0.6907, 0.5828, 0.6847], ["O", 0.3414, 0.345, 0.0605], ["O", 0.786, 0.3576, 0.9918], ["O", 0.5812, 0.3173, 0.1593], ["Ta", 0.1524, 0.9164, 0.6736], ["O", 0.4556, 0.7838, 0.2068], ["Ta", 0.4578, 0.9651, 0.1996]]}, "structure_after_r2scan": {"lattice_angstrom": [[11.426, -0.027, -0.02], [-0.027, 11.026, 0.137], [-0.02, 0.137, 11.548]], "sites_fractional": [["O", 0.4261, 0.2151, 0.7588], ["O", 0.9195, 0.8153, 0.31], ["O", 0.9712, 0.1321, 0.2765], ["Ta", 0.0331, 0.1223, 0.4245], ["Ta", 0.6696, 0.5076, 0.5499], ["Ta", 0.3079, 0.479, 0.9948], ["O", 0.2781, 0.2786, 0.582], ["O", 0.3654, 0.641, 0.0336], ["La", 0.5489, 0.7593, 0.0376], ["O", 0.6779, 0.8603, 0.9011], ["O", 0.2541, 0.492, 0.159], ["Ta", 0.0895, 0.1111, 0.8927], ["La", 0.4195, 0.1803, 0.9754], ["La", 0.7922, 0.3359, 0.2192], ["O", 0.3144, 0.0374, 0.6153], ["O", 0.9947, 0.2612, 0.5142], ["O", 0.2818, 0.7971, 0.5551], ["Ta", 0.3071, 0.6571, 0.2043], ["O", 0.9818, 0.394, 0.3139], ["O", 0.1294, 0.9798, 0.465], ["La", 0.875, 0.5949, 0.0098], ["O", 0.1737, 0.2049, 0.3665], ["O", 0.687, 0.4351, 0.3844], ["O", 0.116, 0.0626, 0.7026], ["O", 0.641, 0.2427, 0.8575], ["O", 0.6006, 0.3744, 0.6458], ["O", 0.6023, 0.9969, 0.1943], ["La", 0.1119, 0.7527, 0.3985], ["O", 0.5692, 0.0264, 0.7424], ["O", 0.0944, 0.1348, 0.0464], ["O", 0.6793, 0.614, 0.9805], ["O", 0.9503, 0.6131, 0.426], ["O", 0.2909, 0.6311, 0.3679], ["O", 0.3717, 0.1378, 0.1948], ["O", 0.5548, 0.155, 0.532], ["Ta", 0.9792, 0.4318, 0.4707], ["La", 0.5336, 0.7812, 0.4033], ["La", 0.8013, 0.9811, 0.2321], ["O", 0.4858, 0.7672, 0.8265], ["O", 0.8326, 0.5672, 0.2089], ["O", 0.0229, 0.4191, 0.0279], ["Ta", 0.5904, 0.1978, 0.6858], ["O", 0.6724, 0.9436, 0.4418], ["Ta", 0.8519, 0.8937, 0.9081], ["Ta", 0.8178, 0.6826, 0.325], ["O", 0.8895, 0.0397, 0.4817], ["O", 0.2576, 0.0948, 0.8748], ["O", 0.9535, 0.5043, 0.8012], ["O", 0.0099, 0.9622, 0.8903], ["O", 0.801, 0.0588, 0.8724], ["O", 0.4488, 0.4207, 0.9387], ["Ta", 0.534, 0.4455, 0.3091], ["La", 0.3184, 0.481, 0.5259], ["O", 0.8377, 0.4588, 0.561], ["O", 0.7377, 0.1754, 0.3517], ["O", 0.9555, 0.2387, 0.8788], ["O", 0.7462, 0.1637, 0.6446], ["O", 0.788, 0.1652, 0.0883], ["O", 0.2435, 0.8376, 0.7659], ["O", 0.3613, 0.5877, 0.6956], ["O", 0.896, 0.7397, 0.8544], ["La", 0.624, 0.4711, 0.855], ["O", 0.8517, 0.858, 0.0624], ["O", 0.4398, 0.974, 0.0276], ["La", 0.1376, 0.2861, 0.1836], ["O", 0.7627, 0.8545, 0.6856], ["O", 0.5127, 0.8083, 0.6151], ["O", 0.6889, 0.769, 0.2588], ["O", 0.0456, 0.8054, 0.607], ["O", 0.4203, 0.9579, 0.3614], ["O", 0.115, 0.4951, 0.5316], ["Ta", 0.056, 0.4008, 0.8717], ["O", 0.521, 0.552, 0.4784], ["Ta", 0.73, 0.0887, 0.4896], ["O", 0.7304, 0.6658, 0.4716], ["Ta", 0.7921, 0.2154, 0.9355], ["O", 0.1486, 0.2741, 0.7939], ["O", 0.1938, 0.506, 0.8787], ["O", 0.1695, 0.7405, 0.202], ["O", 0.4883, 0.5908, 0.2386], ["Ta", 0.3714, 0.7512, 0.6992], ["Ta", 0.6143, 0.867, 0.7451], ["Ta", 0.2709, 0.1705, 0.7069], ["La", 0.3621, 0.1436, 0.424], ["O", 0.4099, 0.3576, 0.3742], ["La", 0.8861, 0.6793, 0.658], ["O", 0.6856, 0.5953, 0.6886], ["O", 0.2669, 0.3117, 0.0237], ["O", 0.7866, 0.3877, 0.9741], ["O", 0.5887, 0.3584, 0.1872], ["Ta", 0.169, 0.9146, 0.6321], ["O", 0.4115, 0.8036, 0.2008], ["Ta", 0.4431, 0.9843, 0.193]]}, "run_times": ["r²SCAN and HSE06 on the channel's crystal in our DFT code (8 atoms): 41 s on 16 vCPUs (AMD EPYC).", "melt, quench and vibrations of the glass with PET-MAD, 6 runs (93 atoms): 1,301 to 1,402 s each on 4 vCPUs (AMD EPYC).", "r²SCAN relaxation of the glass in our DFT code, 6 runs (93 atoms): 274 to 782 s each on 16 vCPUs (AMD EPYC, Intel Xeon).", "levels of the glass in our DFT code, once with HSE06 and twice with dielectric-dependent PBE0, 6 runs (93 atoms): 253 to 1,895 s each on 16 vCPUs (AMD EPYC, Intel Xeon).", "melt and quench of the insulator on the channel with PET-MAD, 10 runs (224 atoms): 870 to 2,498 s each on 16 vCPUs (AMD EPYC, Intel Xeon).", "r²SCAN relaxation of the stack in our DFT code, 10 runs (224 atoms): 222 to 834 s each on 16 vCPUs (AMD EPYC, Intel Xeon)."]}